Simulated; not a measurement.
{"formula": "TiHSeBr", "space_group": "R3m", "property": "refractive index and optical absorption", "method": {"name": "r²SCAN+rVV10 by independent particles, moved to HSE06's gap, without excitons, local fields, phonons or spin–orbit coupling", "program": "dft", "known_error": "In our tests on 54 crystals with direct gaps over 1.2 eV, it missed the refractive index measured below the gap by 3% on average, while Abbe numbers were about a quarter too high, and absorption near the edge was often only half the measured."}, "notes": ["Local fields would lower the index and the absorption most for light polarised perpendicular to its layers. In our tests on four layered semiconductors, that index less the one within the layers was 0.2 to 0.6 too high, so a large birefringence may be half the real one, and a small one many times too small or of the wrong sign.", "The onsets share the error of HSE06's gap. We have no test on such crystals, and in our tests on other compounds of early transition metals HSE06 was usually wider than the measured gap, mostly an edge of absorption, by 0.4 to 1.0 eV.", "Coordinates of k are in the reciprocal axes of the conventional cell.", "The remaining notes are on the crystal's structure and ground state.", "The gap in r²SCAN+rVV10 is typically 20 to 30% too narrow, by our tests."], "caution": "Some of these results are doubtful; see the notes after them.", "structure": {"cell": {"a": 3.391, "c": 20.27}, "sites": [["Ti", "3a", 0, 0, 0], ["H", "3a", 0, 0, 0.3343], ["Se", "3a", 0, 0, 0.5843], ["Br", "3a", 0, 0, 0.7569]], "relaxed_in": "r²SCAN+rVV10", "starting_structure": "a calculated one from the Alexandria database"}, "values": {"refractive_index_at_long_wavelengths": 3.04, "electronic_permittivity": 9.24, "refractive_index_at_589_nm": 3.86, "refractive_index_at_589_nm_by_polarisation": {"across c": 4.15, "along c": 3.21}, "birefringence_at_long_wavelengths": 0.396, "birefringence_at_589_nm": 0.935, "abbe_number": null, "onset_of_direct_absorption_at_1_per_μm_eV": 2.16, "onset_above_band_gap_eV": 0.36, "onset_of_direct_absorption_at_10_per_μm_eV": 2.19, "direct_absorption_at_589_nm_per_μm": 0, "efficiency_of_an_ideal_solar_cell_0.5_μm_thick_by_direct_absorption_percent": 15.5}, "ground_state": {"method": "r²SCAN+rVV10", "program": "dft", "energy_above_hull_meV_per_atom": 26, "magnetic_order": "none"}, "notes_on_the_results": {"notes": ["Every transition is moved up by 0.59 eV, which makes the least direct gap 2.16 eV, as in HSE06. The band gap in HSE06 is 1.79 eV, and without phonons nothing is absorbed between the two.", "The transition across r²SCAN+rVV10's least direct gap, at a point near k = (0.07, 0.02, 1.3), is allowed: its Kane energy 2|p|²/m is 1.00 eV, as a mean over polarisations (1.4 across c and 0.19 along c). That is summed over the 2 transitions within about 0.03 eV of the lowest.", "Up to 9 eV, the mean ε₂, smoothed by 0.1 eV, has 7 peaks, of which the lowest in energy and the most prominent are 5.3 at 2.4 eV, 12 at 3.3 eV, 13 at 4.0 eV and 16 at 4.7 eV.", "The mean index doesn't rise from 656 nm to 486, where it is 3.49 and 3.43, so it has no Abbe number.", "Sunlight (AM1.5G) offers 19.8 mA/cm² above the band gap of 1.79 eV, of which a film 500 nm thick on a mirror, with no reflection at its front, absorbs 11.4 by direct transitions. With only the radiative loss of a perfect absorber with that gap, a film's efficiency would be 15.5%. With so indirect a gap a real film also absorbs with a phonon's help, as silicon does, and could be far more efficient.", "Spin–orbit coupling, which is left out, narrows the band gap by 0.08 eV, and may move the onsets by as much. The absorption at 589 nm could then be much stronger."]}, "run_times": {"this_property": ["HSE06 single point with band energies (4 atoms, 256 k-points, bands at 3 k-points): 12 s on 16 vCPUs (Intel Xeon).", "r²SCAN+rVV10 single point with independent-particle optics (4 atoms, 256 k-points, 38 bands, k·p interpolation between the k-points): 28 s on 4 vCPUs (Intel Xeon).", "r²SCAN+rVV10 single point with independent-particle optics (4 atoms, 256 k-points, 1 k-point for the optics, 12 empty bands): 26 s on 4 vCPUs (Intel Xeon).", "Together these used 6.8 vCPU-minutes."]}}